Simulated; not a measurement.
{"formula": "CaY2O4", "space_group": "Fd-3m", "property": "dielectric response", "method": {"name": "r²SCAN perturbation theory, at 0 K", "program": "dft", "known_error": "In our tests against measurements, in r²SCAN, electronic permittivities of main-group and closed-shell compounds were typically 4% too high (65 crystals), and static ones under 20 were 4% off (85, mostly measured at room temperature)."}, "notes": ["The indices and the reflectance, at normal incidence, hold well below the gap and above the vibrations, and the polarisability is by Clausius and Mossotti's relation.", "Tensors have x along a and y in the plane of a and b, and a Born tensor is that of the atom at its site's listed position, with a row for each direction of the field.", "The listed frequencies are harmonic, at Γ and transverse, with each degenerate set given once. Stability away from Γ wasn't calculated.", "The remaining notes are on the crystal's structure and ground state.", "The gap in r²SCAN is typically 20 to 30% too narrow, by our tests."], "structure": {"origin_choice": 2, "cell": {"a": 9.6}, "sites": [["Ca", "8a", 0.125, 0.125, 0.125], ["Y", "16d", 0.5, 0.5, 0.5], ["O", "32e", 0.263, 0.263, 0.263]], "relaxed_in": "r²SCAN", "starting_structure": "a calculated one from the Materials Project"}, "values": {"static_permittivity": 12.6, "electronic_permittivity": 3.47, "ionic_permittivity": 9.11, "refractive_index": 1.86, "principal_refractive_indices": [1.864, 1.864, 1.864], "birefringence": 0.0, "reflectance_below_the_gap": 0.091, "electronic_polarisability_Å3_per_formula_unit": 11.9, "static_permittivity_tensor": [[12.6, 0, 0], [0, 12.6, 0], [0, 0, 12.6]], "electronic_permittivity_tensor": [[3.47, 0, 0], [0, 3.47, 0], [0, 0, 3.47]], "born_charges_e": [{"site": "Ca", "mean": 2.43}, {"site": "Y", "mean": 3.54, "tensor": [[3.54, 0.55, 0.55], [0.55, 3.54, 0.55], [0.55, 0.55, 3.54]]}, {"site": "O", "mean": -2.38, "tensor": [[-2.38, 0.02, 0.02], [0.02, -2.38, 0.02], [0.02, 0.02, -2.38]]}], "infrared_active_frequencies_cm-1": [176, 278, 297, 405], "permittivity_that_each_adds": [0.07, 6.19, 1.58, 1.27], "other_optical_frequencies_cm-1": [94, 191, 209, 309, 339, 349, 354, 401, 401, 491, 514, 560], "highest_polar_longitudinal_frequency_cm-1": 588}, "ground_state": {"method": "r²SCAN", "program": "dft", "energy_above_hull_meV_per_atom": 57, "magnetic_order": "none"}, "notes_on_the_results": {"notes": ["Of the 9.11 that the ions add to the mean permittivity, 6.19 comes from the vibration at 278 cm⁻¹ (kinetic energy 42% O, 37% Y and 20% Ca), 1.58 from that at 297 cm⁻¹ (42% O, 40% Y and 18% Ca) and 1.27 from that at 405 cm⁻¹ (83% O and 14% Y). The polar vibrations' mean frequency, weighted by what each adds and taken over inverse squares, is 292 cm⁻¹.", "The lowest optical vibration's kinetic energy is 92% Y, and the highest one's 100% O.", "The structure's symmetry forbids piezoelectricity."]}, "run_times": {"this_property": ["r²SCAN DFPT Γ-point phonons, permittivity and Born charges with their ground state (14 atoms, 4×4×4 k-mesh, further k-points of its own for the field's response): 25 s on 16 vCPUs (AMD EPYC)."]}}